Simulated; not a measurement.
{"formula": "UO2(O2)·4H2O", "space_group": "C2/c", "property": "spin–orbit splittings at the band edges", "method": {"name": "r²SCAN with spin–orbit coupling", "program": "dft", "known_error": "In our tests on 11 semiconductors with no atom heavier than tellurium, r²SCAN's split-off energies were typically 5% under the measured ones (in Carrier and Wei, arXiv:cond-mat/0403409), while its gaps are usually too narrow, and its spin splittings have had only one test against measurement (Sakano et al., arXiv:1205.3005)."}, "notes": ["The bands, and so the gap, were made self-consistent with spin–orbit coupling, with no atom moved.", "The crystal has an inversion, which with time reversal keeps every level twofold, so no band's spins are split.", "Coordinates of k are in the reciprocal axes of the conventional cell.", "The remaining notes are on the crystal's structure and ground state.", "Where empty 5f levels set the gap, that in r²SCAN+rVV10 can be far narrower than a hybrid functional's, and we haven't tested it against measurement.", "With spin–orbit coupling a gap in r²SCAN+rVV10 is usually too narrow, so it needn't be nearer the real one than the gap without."], "structure": {"cell": {"a": 13.683, "b": 6.575, "c": 8.521, "beta": 123.87}, "sites": [["U", "4a", 0, 0, 0], ["O", "8f", 0.0167, 0.2564, 0.086], ["O", "8f", 0.0634, 0.1186, 0.8063], ["O", "8f", 0.1589, 0.4884, 0.955], ["O", "8f", 0.2084, 0.0621, 0.674], ["H", "8f", 0.0971, 0.4161, 0.4305], ["H", "8f", 0.1187, 0.3596, 0.8945], ["H", "8f", 0.2406, 0.4548, 0.3739], ["H", "8f", 0.2408, 0.4566, 0.1871]], "relaxed_in": "r²SCAN+rVV10", "starting_structure": "a calculated one from the Materials Project"}, "values": {"r²SCAN_gap_without_the_coupling_eV": 2.54, "r²SCAN_gap_with_the_coupling_eV": 2.36, "valence_top_at": "near k = (0.04, 0.46, 0)", "conduction_bottom_at": "Γ", "valence_spin_splitting_meV": 0, "valence_spin_splitting_coefficient_α_eV_Å": 0, "conduction_spin_splitting_meV": 0, "conduction_spin_splitting_coefficient_α_eV_Å": 0}, "ground_state": {"method": "r²SCAN+rVV10", "program": "dft", "energy_above_hull_meV_per_atom": 18, "magnetic_order": "none"}, "notes_on_the_results": {"notes": ["Without the coupling, the conduction edge at the zone-boundary point k = (0.5, 0.5, 0) has three levels within 97 meV. With it, the second pair of levels there lies 110 meV higher than the first, and the third 167 meV higher. The closest fit to one threefold level has a split-off energy of 114 meV. That doesn't count as a value, since they may be unrelated f levels of U.", "Without the coupling, the valence edge isn't a threefold level that lies clear of the other bands, so it gets no split-off energy."]}, "run_times": {"this_property": ["r²SCAN single point (34 atoms, 36 k-points): 13 s on 4 vCPUs (AMD EPYC).", "r²SCAN single point (34 atoms, 135 k-points): 11 s on 16 vCPUs (AMD EPYC).", "r²SCAN single point with band energies, 2 runs (34 atoms, 36 k-points): 9 s (bands at 18 k-points) and 14 s (bands at 84 k-points) on 16 vCPUs (AMD EPYC).", "r²SCAN+SOC single point with band energies (34 atoms, 36 k-points, with a search for the band edges over many further k-points): 5.2 min on 16 vCPUs (AMD EPYC).", "Together these used 93 vCPU-minutes."]}}